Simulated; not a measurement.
{"formula": "WCo7", "space_group": "P-6m2", "property": "a calculation that gave no result", "of": {"calculation": "a search for hops corrected by DFT", "settings": {"ion": "Co", "by": "interstitial", "directions": 1}}, "method": {"name": "a search for hops corrected by DFT, for the crystal as relaxed in r²SCAN", "program": "UPET 0.3.1, and the DFT code"}, "notes": ["The remaining notes are on the crystal's structure and ground state.", "r²SCAN puts the magnetic metals Cr, Fe and Co too low in energy beside many of their compounds, so one that has been made can seem unstable, most of all where that element is among its competing phases.", "r²SCAN can give a metal moments that are too large, or that the real one lacks, and can choose the wrong order."], "structure": {"cell": {"a": 5.03, "c": 4.048}, "sites": [["W", "1a", 0, 0, 0], ["Co", "1d", "1/3", "2/3", 0.5], ["Co", "3j", 0.4991, 0.5009, 0], ["Co", "3k", 0.8277, 0.1723, 0.5]], "relaxed_in": "r²SCAN", "starting_structure": "an ordered model of a disordered alloy, made by putting other elements into a structure from the Materials Project or the Crystallography Open Database and relaxing it with the learned potential PET-OMat"}, "ground_state": {"method": "r²SCAN", "program": "dft", "energy_above_hull_meV_per_atom": 161, "magnetic_order": "ferromagnetic"}, "notes_on_the_results": {"notes": ["No barrier is given for interstitial Co, since DFT didn't settle the saddle in 10 steps from the learned potential's structure. The search ran in the learned potential PET-OMat, in a supercell of 48 atoms that repeats every 8.7 Å, with the crystal's lattice held. The interstitial is neutral, since the crystal is a metal. As the potential relaxes it in this supercell, without DFT, the interstitial can rest in several forms. Form A is at (0.33, 0.67, 0.18), with 4 Co at 2.02 to 2.10 Å, 7 more Co at 2.70 to 2.83 Å and 3 W at 2.92 Å. Form B, which is 0.20 eV higher, is a pair of Co atoms 2.01 Å apart that share one Co1 site. In r²SCAN, form B is the lowest, and form A is 0.17 eV higher. Energies are counted from the interstitial's lowest form, and the potential's values, in the same supercell, are in brackets. Those, and the lengths of the hops, come from structures that the potential relaxed and DFT didn't. The interstitial's hops calculated in r²SCAN are one from form B to form B, in which the interstitial only turns in place, 2 atoms moving by 1.33 and 1.31 Å, with its saddle at 0.29 eV (0.22); one from form B to form B, in which 4 atoms move together, by 1.45, 1.45, 0.81 and 0.81 Å, at 0.54 eV (0.23); one from form B to form B, of 1.28 Å along c, at 0.70 eV (0.21). DFT's steps broke off before they had settled the saddle at 0.70 eV and the saddle at 0.54 eV, so each of those energies is only the last step's, and is no result. The potential's own energies, on structures that it relaxed and DFT didn't, give 0.23 eV in this supercell. DFT has no energy for the saddle that limits the path, and each figure that it has comes from a run that broke down, so it is no result. The potential's own figures are also in doubt, since the search failed to reach the saddle of a hop that may decide the barrier. Within one search, any second potential only recalculates the energies, with no atom moved, and its figures aren't given here."]}, "run_times": {"this_calculation": ["The learned potential PET-OMat, relaxations and nudged elastic bands for an interstitial's hops (49 atoms, at least 27 paths, minima and saddles relaxed again with 289 atoms): 22 min on 16 vCPUs (Intel Xeon).", "The learned potential PET-OMat, finite-difference Hessian to precondition DFT's steps, 5 runs (49 atoms): 29 to 36 s each on 4 vCPUs (AMD EPYC), summing to 2.7 min.", "r²SCAN single point, 36 runs (49 atoms, 100 k-points, spin-polarised): 2.0 to 8.9 min each on 16 vCPUs, summing to 3.1 h.", "Together these used 55 vCPU-hours."]}}